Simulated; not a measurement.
{"formula": "NiZn2", "space_group": "P4/mmm", "property": "Bader charges", "method": {"name": "r²SCAN, with Bader's analysis of the density", "program": "our DFT code", "known_error": "In our tests on over 100 crystals, our DFT code's and VASP's mean charges of an element differed by 0.01 e in the median, and by about 0.3 e at most, in perchlorates, where our DFT code's match a calculation with all the electrons."}, "notes": ["A Bader charge is not an oxidation state: in a salt it's usually smaller, and in an alloy it also counts how the atoms share the space.", "Our own script averages the atoms' charges, and gives any maximum of the density on a bond between two like atoms of a non-metal or metalloid to those atoms.", "Electrons between the atoms, as in an electride, count as an atom's unless the density has a maximum there."], "values": {"mean_charges_e": {"Ni": -0.41, "Zn": 0.21}, "mean_basin_volumes_Å3": {"Ni": 13.2, "Zn": 15.2}}, "structure": {"cell": {"a": 4.11, "c": 2.587}, "sites": [["Ni", "1a", 0, 0, 0], ["Zn", "2e", 0, 0.5, 0.5]], "relaxed_in": "r²SCAN", "starting_structure": "a calculated one, made by putting other elements into a structure from the Materials Project or the Crystallography Open Database and relaxing it with the learned potential PET-OMat"}, "ground_state": {"method": "r²SCAN", "program": "our DFT code", "energy_above_hull_meV_per_atom": 37, "magnetic_order": "none"}, "run_times": {"this_property": ["Our DFT code, r²SCAN single point with Bader charges (3 atoms, 4,608 k-points): 14 s on 4 vCPUs (Intel Xeon)."]}}